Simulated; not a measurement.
{"molecule": "c-C3H6", "what": "The cross section and rate for the ionisation of cyclopropane by electrons, with its polarisability, in the gas", "formula": "C3H6", "smiles": "C1CC1", "about": "Each species is calculated as one molecule in vacuum, in its lowest form found. Molecules are chosen to fill series, and some have never been made.", "series": ["The ions of alkanes, in the gas"], "method": {"structure": "The lowest form found of the neutral, a singlet, from starts that the learned potential OrbMol-v2 proposed. It was relaxed in ωB97X-D3(BJ), in PySCF.", "cross_section": "The binary-encounter-Bethe (BEB) model of Kim and Rudd (Phys. Rev. A 50, 3954), a formula with no fitted constant, on the binding and kinetic energies of Hartree–Fock orbitals from PySCF 2.15.1. Those are in def2-TZVP. The level with the largest share (100%) of the orbital that ωB97X-D3(BJ)'s ion lacks is moved to ωB97M-V's vertical ionisation energy, as is any that lies above that, and the others keep Hartree–Fock's energies, which are often too deep. The rates depend strongly on those levels, so they're rougher than the peak. It's the total over all the ions that a collision gives, but leaves out excitation followed by autoionisation. Orbitals of like energies are listed together.", "on_G₀W₀'s_levels": "The same sum, on ωB97X-D3(BJ)'s orbitals in that basis, with their binding energies from PySCF's G₀W₀ (density-fitted, by analytic continuation), and with no level moved. Each estimates a band of the photoelectron spectrum, without spin–orbit coupling, though beyond about 20 eV a real band often breaks up into satellites. Levels that DFT puts deeper than 40 eV only keep DFT's energies, and are marked so. A level's make-up is Löwdin's, in the free atoms' orbitals.", "dipole_and_polarisability": "ωB97M-V without its VV10 term, in PySCF, with all electrons in x2c-TZVPPall and diffuse functions. The polarisability is the electronic part alone, from the dipole in small static fields."}, "checks_against_measurements": ["On 13 measured peak cross sections of main-group molecules (etchants, CO2 and halides of Si, Ga, Ge and Sn), BEB on Hartree–Fock's levels is off by a mean of 1.54 Å² (20.6%), and it misses the limits that were set beforehand (20% in values, 50% in their differences, and 85% of those with the right sign). Its mean signed error is -9.8%, and its largest is 3.71 Å². Its differences between related molecules are 38% off, and 10 of the 11 that are clearly not zero have the right sign. On those 13, BEB on G₀W₀'s levels is off by 22.7%, and misses the limits too. On 7 more (alcohols, oxides of nitrogen and C2H2), which are too few to judge, the two are off by 12.5% and 20.6%, or 16.1% and 19.5% with a rough value for SiMe4.", "The rates, and the cross sections away from the peak, aren't checked.", "On 240 measured photoelectron bands up to 20 eV, of 50 small closed-shell molecules with no metal (matched in order), G₀W₀ is off by a mean of 0.24 eV (1.6%) and at most 1.0 eV, which passes the limit of 3% that was set beforehand. On 58 measured first bands of closed shells, many with heavy atoms, G₀W₀ is off by a mean of 0.15 eV (1.3%) and at most 0.5 eV, which passes the limit of 3% that was set beforehand. Radicals' aren't checked.", "On 16 measured polarisabilities (of hydrides, halides, three metallocenes and OsO4), ωB97M-V is off by a mean of 0.31 Å³ (3.6%), which passes the limit of 6% that was set beforehand, as do its trends. Its mean signed error is -2.2%, and its largest is 0.93 Å³. Its differences between related molecules are 11% off, and 23 of the 23 that are clearly not zero have the right sign."], "vertical_ionisation_energy_eV": {"ωB97M-V": 10.86, "PBE0-D3(BJ)": 10.78, "r²SCAN-D4": 10.67, "B2GP-PLYP-D3(BJ)": 10.84, "CCSD(T)": 10.95}, "Hartree–Fock_orbitals_[binding_eV,kinetic_eV,electrons]": [[11.4, 33.2, 4, "moved to the ionisation energy"], [13.9, 28.4, 4], [17.1, 30.3, 2], [18.2, 23.7, 2], [22.2, 34.4, 4], [30.8, 38.0, 2], [305.3, 435.9, 6]], "BEB_cross_section_Å²": {"12 eV": 0.243, "15 eV": 1.02, "20 eV": 2.63, "30 eV": 5.21, "50 eV": 7.38, "70 eV": 7.84, "100 eV": 7.63, "200 eV": 6.02, "500 eV": 3.51, "1000 eV": 2.12}, "its_peak": {"eV": 74, "Å²": 7.85}, "BEB_rate_coefficient_for_Maxwellian_electrons_m³_per_s": {"kT = 2 eV": {"value": 1.5e-16, "with_the_methods'_highest_and_lowest_ionisation_energies": [1.4e-16, 1.7e-16]}, "kT = 3 eV": {"value": 1.4e-15, "with_the_methods'_highest_and_lowest_ionisation_energies": [1.3e-15, 1.5e-15]}, "kT = 5 eV": {"value": 9.5e-15, "with_the_methods'_highest_and_lowest_ionisation_energies": [9.3e-15, 9.9e-15]}, "kT = 10 eV": {"value": 5.2e-14, "with_the_methods'_highest_and_lowest_ionisation_energies": [5.1e-14, 5.3e-14]}}, "on_G₀W₀'s_levels": {"G₀W₀_levels_[binding_eV,kinetic_eV,electrons,make-up]": [[11.0, 34.1, 4, "90% C 2p"], [13.3, 28.9, 4, "53% C 2p, 45% H 1s"], [16.1, 30.7, 2, "57% C 2p, 34% H 1s"], [17.1, 24.1, 2, "70% C 2p, 24% H 1s"], [20.1, 35.3, 4, "39% C 2s, 33% H 1s"], [26.9, 39.1, 2, "61% C 2s, 22% C 2p"], [279.4, 435.5, 6, "99% C 1s", "DFT's"]], "BEB_cross_section_Å²": {"12 eV": 0.197, "15 eV": 1.05, "20 eV": 2.8, "30 eV": 5.63, "50 eV": 7.89, "70 eV": 8.34, "100 eV": 8.09, "200 eV": 6.36, "500 eV": 3.7, "1000 eV": 2.23}, "its_peak": {"eV": 73, "Å²": 8.35}, "BEB_rate_coefficient_for_Maxwellian_electrons_m³_per_s": {"kT = 2 eV": 1.5e-16, "kT = 3 eV": 1.4e-15, "kT = 5 eV": 1e-14, "kT = 10 eV": 5.5e-14}, "agreement": "Its first level, at 11.02 eV, is 1% above ωB97M-V's vertical ionisation energy. Its peak is 6% above that on Hartree–Fock's levels, and its rate at kT = 3 eV is 2% above theirs."}, "in_ωB97M-V": {"dipole_moment_D": 0.0, "mean_polarisability_Å³": 5.42}, "atoms_in_ωB97X-D3(BJ)_Å": "C 0.000 0.000 0.000; C -0.482 -1.422 0.004; C 0.981 -1.126 -0.163; H -0.002 0.540 0.939; H -0.223 0.609 -0.868; H -0.810 -1.845 0.946; H -1.030 -1.776 -0.861; H 1.642 -1.347 0.666; H 1.422 -1.278 -1.141", "run_times": ["ωB97X-D3(BJ) relaxations of a neutral species, with its vibrations, and its single points in four functionals and with spin–orbit coupling, and its ions at that structure, its Hartree–Fock orbitals and its dipole in small fields, in PySCF (9 atoms): 118 s on 4 vCPUs (Intel Xeon).", "ωB97X-D3(BJ) single points of a neutral and its cation, with the neutral's Hartree–Fock orbitals and G0W0 levels, in PySCF (9 atoms): 22 s on 4 vCPUs (AMD EPYC)."]}